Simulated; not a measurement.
{"formula": "Hf2MoZn2", "space_group": "Cmmm", "property": "electric field gradients and quadrupole couplings", "method": {"name": "r²SCAN", "program": "dft", "known_error": "In our tests on 74 crystals, 83 quadrupole couplings of various elements lay typically 10% from the measured ones, and within 25% four times in five, though small ones can be far off."}, "notes": ["The gradients are for atoms at rest. Vzz is the tensor's principal value of largest size. A coupling is the size of eQVzz/h, for the isotope's tabulated quadrupole moment Q (Stone, IAEA, INDC(NDS)-0833, 2021).", "Spin–orbit coupling is left out, which can move the gradients at and beside Hf. In our tests it moved some heavy elements' by next to nothing, and Bi's in Bi₂Se₃ by over half."], "caution": "Some of these results are doubtful; see the notes after them.", "structure": {"cell": {"a": 3.657, "b": 14.37, "c": 3.369}, "sites": [["Hf", "4i", 0, 0.1062, 0], ["Mo", "2c", 0.5, 0, 0.5], ["Zn", "4j", 0, 0.303, 0.5]], "relaxed_in": "r²SCAN", "starting_structure": "a calculated one from the Alexandria database"}, "values": {"sites": {"Hf": {"Vzz_1e21_V_per_m2": 14.3, "asymmetry": 0.63, "isotope": "177Hf", "quadrupole_coupling_size_MHz": 1164, "highest_NQR_line_MHz": 239}, "Mo": {"Vzz_1e21_V_per_m2": -2.93, "asymmetry": 0.04, "isotope": "95Mo", "quadrupole_coupling_size_MHz": 1.56, "highest_NQR_line_MHz": 0.467}, "Zn": {"Vzz_1e21_V_per_m2": 6.27, "asymmetry": 0.69, "Vzz_axis": "along c", "isotope": "67Zn", "quadrupole_coupling_size_MHz": 18.5, "highest_NQR_line_MHz": 5.15}}}, "ground_state": {"method": "r²SCAN", "program": "dft", "energy_above_hull_meV_per_atom": 100, "magnetic_order": "none"}, "notes_on_the_results": {"notes": ["At Hf and Mo, a coarser mesh of k-points may change the gradient by up to a quarter, or by 0.04 × 10²¹ V/m² where it is small."]}, "run_times": {"this_property": ["r²SCAN single point with electric field gradients (5 atoms, 4,352 k-points): 19 s on 16 vCPUs (AMD EPYC).", "r²SCAN single point with electric field gradients (5 atoms, 2,160 k-points): 56 s on 4 vCPUs (Intel Xeon).", "Together these used 8.8 vCPU-minutes."]}}